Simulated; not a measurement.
{"formula": "La2Pt4ZnSb3", "space_group": "P-4m2", "property": "plasma frequency and Fermi velocity", "method": {"name": "r²SCAN", "program": "The DFT code and BoltzTraP2 26.3.1", "known_error": "In our tests on 28 metals, its plasma frequencies missed the measured ones by 13% in the median and were mostly too high, most of all in the magnets Fe and FeSn, at 1.7 and 2.6 times the measured."}, "notes": ["BoltzTraP2 interpolated the bands from 234 irreducible k-points. The sums over the Fermi surface are at 300 K, without spin–orbit coupling. The plasma frequency is Drude's, unscreened. All electrons are taken to have one mean free path λ, which isn't calculated. Correlations that make electrons heavier are left out."], "structure": {"cell": {"a": 4.574, "c": 10.48}, "sites": [["La", "2g", 0, 0.5, 0.245], ["Pt", "1a", 0, 0, 0], ["Pt", "1b", 0.5, 0.5, 0], ["Pt", "2g", 0, 0.5, 0.6201], ["Zn", "1c", 0.5, 0.5, 0.5], ["Sb", "1d", 0, 0, 0.5], ["Sb", "2g", 0, 0.5, 0.8675]], "relaxed_in": "r²SCAN", "starting_structure": "a calculated one from the Alexandria database"}, "values": {"plasma_frequency_eV": 3.96, "rms_fermi_velocity_1e5_m_per_s": 5.62, "resistivity_times_mean_free_path_1e-16_ohm_m2": 18.6, "lowest_plasma_frequency_eV": 3.29, "highest_plasma_frequency_eV": 4.25, "resistivity_times_mean_free_path_along_best_axis_1e-16_ohm_m2": 15.7, "resistivity_times_mean_free_path_along_worst_axis_1e-16_ohm_m2": 29.7}, "ground_state": {"method": "r²SCAN", "program": "dft", "energy_above_hull_meV_per_atom": 33, "magnetic_order": "none"}, "notes_on_the_results": {"notes": ["The plasma frequency is 4.25 eV in the ab plane and 3.29 along c, with a root mean square of 3.96. On their own k-mesh, these sums have 0.42 states per eV and atom at the Fermi level.", "The resistivity times λ is 15.7 × 10⁻¹⁶ Ω m² in the ab plane and 29.7 along c, with a harmonic mean of 18.6."]}, "run_times": {"this_property": ["r²SCAN single point with band energies (10 atoms, 196 k-points, bands at 42 k-points): 27 s on 4 vCPUs (AMD EPYC).", "r²SCAN single point with band energies, 4 runs (10 atoms, 196 k-points): from 13 s (bands at 105 k-points) to 41 s (bands at 320 k-points) on 16 vCPUs (AMD EPYC), summing to 2.0 min.", "BoltzTraP2, band interpolation and Boltzmann transport, 3 runs (10 atoms): from 4 s (5 bands, 42 irreducible k-points) to 5 s (6 bands, 234 irreducible k-points) on 4 vCPUs (AMD EPYC), summing to 13 s.", "Together these used 35 vCPU-minutes."]}}